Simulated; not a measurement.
{"material": "amorphous Zr₀.₉Si₀.₁O₂ on Ga₂AsP", "family": "amorphous insulators on silicon, germanium and other cubic channels", "design": {"channel": "Ga2AsP", "host": "Zr", "guest": "Si", "share": 0.1, "nitrogen": 0}, "what": "one periodic stack of amorphous Zr₀.₉Si₀.₁O₂ and Ga₂AsP(001), with two interfaces", "formula": "Ga48Zr36As20O92P20Si4", "method": "A stack is periodic, with two abrupt interfaces on Ga₂AsP(001), and has no native oxide, interlayer, hydrogen or fixed charge. Both of the channel's faces end in Ga. The insulator has just enough extra anions to take the electrons of the faces' cut bonds. The channel is an unstrained, ordered cell of eight atoms, and not a random alloy. The insulator was melted and quenched between the faces by the learned potential PET-MAD, with every mass set to 25 u, under restraints that keep the channel whole, its back bonds free of anions, the anions apart and the film unpolarised. Then r²SCAN relaxed it for up to about eight steps at one k-point, with the channel's inner planes held, and lined up the two sides by the potentials at their atoms. The insulator's edges are medians over 6 cells of the glass alone, which PET-MAD quenched and r²SCAN relaxed. They are from PBE0 with 1/ε∞ of exact exchange, in one snapshot of PET-MAD's zero-point and 300 K vibrations. The channel's edges are HSE06's at r²SCAN's lattice, with the valence edge raised as spin–orbit coupling raises r²SCAN's. The code is our DFT code, but for the channel's lattice and spin–orbit shift and the glass's ε∞, which are VASP's.", "check_against_measurements": {"summary": "This method failed its check, against internal photoemission from one group on 12 channels and photoemission from seven groups on silicon. Between channels, a change in the insulator's conduction edge over the channel's valence edge was 0.68 eV off (root mean square), where 0.5 was allowed and predicting no change gives 0.70. A change of insulator was 0.69 eV off for electrons, against 0.64, and 0.87 for holes, against 0.92. Without silica, both were about twice as far off as predicting no change. Against internal photoemission, the conduction edges of insulators other than silica lay 0.5 eV too low on silicon, on average, and 0.5 eV too high on germanium. Barriers for holes were 0.7 eV too high on average, and Al₂O₃'s and HfO₂'s on silicon 0.9 to 2.3 eV too high. Nine of the alloy channels weren't compared, SiGe among them. The channel's gap, which the barrier for electrons subtracts, is unchecked, as are the density, the permittivity and the bonds.", "properties": {}}, "caveats": ["The potential feels no long-range field, and it sets where the ions near the interface end up, and so the interface's dipole. Melting eight pairs again in r²SCAN moved their mean barriers by up to 0.7 eV, and the standard errors leave that out.", "A stack has a gap if r²SCAN gives it over 0.3 eV at its one k-point. The others are averaged in, and the mean is unsound if they are the majority.", "By our own rule, a cell is partly crystallised if its cations' strongest Bragg peak is over half a perfect crystal's. Glassy ones have 0.15 to 0.4 of it, and some lie between.", "The hybrid's gaps of these glasses can miss those of real films by about 2 eV either way. Silica's is 9.9 eV against a measured 8.9 (Afanas'ev and Stesmans, 2000)."], "this_stack": {"electron_barrier_ev": 1.436, "hole_barrier_ev": 2.446, "r2scan_gap_at_one_k_point_ev": 1.993}, "mean_of_all_stacks": {"electron_barrier_ev": 1.263, "hole_barrier_ev": 2.621, "percent_with_a_gap": 100.0}, "partly_crystallised": false, "strongest_bragg_peak_of_the_cations": 0.246, "mean_atom_of_the_channel_faces": {"bonds_to_insulator_anions": 2.0, "bonds_to_insulator_cations": 0.062, "bonds_along_the_face": 0.0, "share_with_under_four_bonds": 0.0}, "largest_force_left_ev_angstrom": 0.107, "quench_ps": 13.8, "structure_from_learned_potential": {"lattice_angstrom": [[11.115, 0.0, 0.0], [0.0, 11.115, 0.0], [0.0, 0.0, 30.896]], "sites_fractional": [["Ga", 0.0574, 0.0633, 0.4562], ["Ga", 0.2854, 0.2744, 0.441], ["Ga", 0.0087, 0.4731, 0.4527], ["Ga", 0.2593, 0.7791, 0.4402], ["Ga", 0.5023, 0.9861, 0.4507], ["Ga", 0.76, 0.3108, 0.4526], ["Ga", 0.5035, 0.511, 0.4431], ["Ga", 0.7235, 0.6966, 0.4606], ["P", 0.1376, 0.3792, 0.4024], ["As", 0.4002, 0.1284, 0.403], ["P", 0.1185, 0.8977, 0.4064], ["As", 0.3704, 0.6315, 0.4007], ["P", 0.6299, 0.3889, 0.4017], ["As", 0.8738, 0.1355, 0.4133], ["P", 0.6404, 0.8656, 0.4119], ["As", 0.8809, 0.618, 0.4108], ["Ga", 0.0037, 0.249, 0.3619], ["Ga", 0.2517, 0.0076, 0.3601], ["Ga", 0.0005, 0.7533, 0.3629], ["Ga", 0.2467, 0.5041, 0.3571], ["Ga", 0.5153, 0.2553, 0.3576], ["Ga", 0.7544, 0.0, 0.3648], ["Ga", 0.5123, 0.7571, 0.3611], ["Ga", 0.7571, 0.5102, 0.3587], ["P", 0.125, 0.125, 0.3148], ["As", 0.375, 0.375, 0.3148], ["P", 0.125, 0.625, 0.3148], ["As", 0.375, 0.875, 0.3148], ["P", 0.625, 0.125, 0.3148], ["As", 0.875, 0.375, 0.3148], ["P", 0.625, 0.625, 0.3148], ["As", 0.875, 0.875, 0.3148], ["Ga", 0.0044, 0.0, 0.2698], ["Ga", 0.2456, 0.25, 0.2698], ["Ga", 0.0044, 0.5, 0.2698], ["Ga", 0.2456, 0.75, 0.2698], ["Ga", 0.5044, 0.0, 0.2698], ["Ga", 0.7456, 0.25, 0.2698], ["Ga", 0.5044, 0.5, 0.2698], ["Ga", 0.7456, 0.75, 0.2698], ["P", 0.125, 0.375, 0.2248], ["As", 0.375, 0.125, 0.2248], ["P", 0.125, 0.875, 0.2248], ["As", 0.375, 0.625, 0.2248], ["P", 0.625, 0.375, 0.2248], ["As", 0.875, 0.125, 0.2248], ["P", 0.625, 0.875, 0.2248], ["As", 0.875, 0.625, 0.2248], ["Ga", 0.0044, 0.25, 0.1799], ["Ga", 0.2456, 0.0, 0.1799], ["Ga", 0.0044, 0.75, 0.1799], ["Ga", 0.2456, 0.5, 0.1799], ["Ga", 0.5044, 0.25, 0.1799], ["Ga", 0.7456, 0.0, 0.1799], ["Ga", 0.5044, 0.75, 0.1799], ["Ga", 0.7456, 0.5, 0.1799], ["P", 0.125, 0.125, 0.1349], ["As", 0.375, 0.375, 0.1349], ["P", 0.125, 0.625, 0.1349], ["As", 0.375, 0.875, 0.1349], ["P", 0.625, 0.125, 0.1349], ["As", 0.875, 0.375, 0.1349], ["P", 0.625, 0.625, 0.1349], ["As", 0.875, 0.875, 0.1349], ["Ga", 0.0002, 0.0052, 0.0929], ["Ga", 0.2461, 0.2511, 0.0908], ["Ga", 0.005, 0.4998, 0.0875], ["Ga", 0.2478, 0.7464, 0.0881], ["Ga", 0.507, 0.9985, 0.0905], ["Ga", 0.7431, 0.254, 0.0885], ["Ga", 0.499, 0.5081, 0.086], ["Ga", 0.7505, 0.7431, 0.0891], ["P", 0.1371, 0.379, 0.0434], ["As", 0.3751, 0.1231, 0.047], ["P", 0.1175, 0.8792, 0.0507], ["As", 0.3769, 0.6387, 0.0354], ["P", 0.6264, 0.3822, 0.041], ["As", 0.878, 0.128, 0.0457], ["P", 0.6316, 0.876, 0.0458], ["As", 0.8728, 0.6187, 0.0396], ["Ga", 0.0213, 0.243, 0.0032], ["Ga", 0.2235, 0.0132, 0.0075], ["Ga", 1.0, 0.7639, 0.0025], ["Ga", 0.2763, 0.4767, 0.9931], ["Ga", 0.4915, 0.2594, 0.0033], ["Ga", 0.7811, 0.9707, 0.0046], ["Ga", 0.5308, 0.7684, 0.991], ["Ga", 0.7121, 0.5321, 0.9908], ["O", 0.2239, 0.2193, 0.8932], ["Zr", 0.9794, 0.7293, 0.6999], ["Zr", 0.1246, 0.1463, 0.6628], ["O", 0.2739, 0.7655, 0.577], ["Zr", 0.69, 0.7684, 0.731], ["Zr", 0.3966, 0.2918, 0.9083], ["O", 0.8094, 0.7108, 0.5103], ["O", 0.016, 0.1431, 0.7151], ["O", 0.8479, 0.6664, 0.7384], ["Si", 0.8909, 0.4101, 0.9265], ["Zr", 0.879, 0.9293, 0.9096], ["O", 0.6277, 0.0414, 0.6118], ["O", 0.4584, 0.1396, 0.8727], ["O", 0.2342, 0.7522, 0.4982], ["O", 0.5434, 0.662, 0.7411], ["O", 0.8456, 0.8964, 0.7106], ["O", 0.8614, 0.7924, 0.8694], ["O", 0.8995, 0.7548, 0.6414], ["O", 0.3433, 0.958, 0.7648], ["Zr", 0.5039, 0.7575, 0.8846], ["Zr", 0.4145, 0.7805, 0.7639], ["O", 0.0489, 0.6699, 0.7947], ["Zr", 0.7199, 0.403, 0.5728], ["Zr", 0.3589, 0.8721, 0.5286], ["O", 0.5506, 0.9302, 0.8595], ["O", 0.1732, 0.4163, 0.7782], ["O", 0.9865, 0.5203, 0.9194], ["O", 0.0553, 0.8956, 0.9133], ["O", 0.164, 0.2227, 0.6047], ["O", 0.4378, 0.3052, 0.7567], ["Zr", 0.8761, 0.6934, 0.8133], ["O", 0.798, 0.0808, 0.6628], ["O", 0.9251, 0.4005, 0.7421], ["O", 0.0903, 0.5772, 0.695], ["Zr", 0.867, 0.1882, 0.8452], ["O", 0.0943, 0.8515, 0.7262], ["Zr", 0.7491, 0.3888, 0.7582], ["O", 0.0844, 0.5406, 0.4983], ["O", 0.4243, 0.612, 0.623], ["O", 0.6463, 0.8181, 0.6712], ["Zr", 0.6456, 0.9749, 0.5539], ["O", 0.405, 0.3891, 0.4712], ["O", 0.0481, 0.0061, 0.6266], ["O", 0.6808, 0.589, 0.5809], ["Si", 0.1246, 0.5238, 0.9029], ["O", 0.9629, 0.0945, 0.8943], ["O", 0.8954, 0.506, 0.582], ["Zr", 0.4678, 0.4851, 0.7425], ["O", 0.3033, 0.1594, 0.8019], ["O", 0.5038, 0.0097, 0.5112], ["O", 0.0371, 0.3309, 0.6598], ["O", 0.1613, 0.5284, 0.603], ["O", 0.9159, 0.3441, 0.4708], ["O", 0.1241, 0.7085, 0.9689], ["O", 0.5154, 0.1754, 0.9516], ["Zr", 0.6718, 0.979, 0.8089], ["Zr", 0.6437, 0.1838, 0.6615], ["O", 0.3603, 0.361, 0.8476], ["O", 0.5393, 0.0997, 0.794], ["Zr", 0.8605, 0.0828, 0.7256], ["O", 0.0246, 0.0743, 0.5156], ["O", 0.3953, 0.7997, 0.8298], ["O", 0.2604, 0.9524, 0.9539], ["Si", 0.2104, 0.8683, 0.6955], ["O", 0.7198, 0.2848, 0.8155], ["Zr", 0.7763, 0.905, 0.6448], ["O", 0.5629, 0.3466, 0.8833], ["O", 0.0263, 0.2147, 0.82], ["O", 0.0316, 0.7458, 0.5629], ["Zr", 0.1245, 0.8768, 0.5933], ["O", 0.63, 0.4495, 0.7168], ["O", 0.2409, 0.9934, 0.5565], ["O", 0.5917, 0.6071, 0.4789], ["O", 0.1198, 0.1253, 0.9781], ["Zr", 0.5095, 0.2733, 0.8176], ["O", 0.318, 0.7706, 0.7051], ["Zr", 0.1872, 0.1733, 0.5419], ["O", 0.3294, 0.2865, 0.5391], ["Zr", 0.3787, 0.0001, 0.8296], ["Zr", 0.5881, 0.04, 0.9154], ["O", 0.576, 0.4481, 0.8014], ["Zr", 0.6844, 0.464, 0.861], ["Zr", 0.1899, 0.2836, 0.8276], ["O", 0.2222, 0.4767, 0.9366], ["O", 0.7619, 0.8509, 0.5812], ["Zr", 0.1873, 0.5755, 0.8124], ["O", 0.7615, 0.8207, 0.7929], ["O", 0.7616, 0.4724, 0.9373], ["O", 0.7373, 0.2263, 0.722], ["O", 0.9399, 0.3146, 0.9599], ["O", 0.742, 0.0233, 0.9497], ["O", 0.3403, 0.6081, 0.7808], ["O", 0.3882, 0.3609, 0.9726], ["Zr", 0.8494, 0.6877, 0.5707], ["O", 0.5398, 0.8744, 0.9404], ["O", 0.194, 0.1629, 0.4718], ["Zr", 0.0332, 0.3834, 0.5974], ["O", 0.5712, 0.8852, 0.7607], ["O", 0.1603, 0.7914, 0.6516], ["O", 0.2479, 0.0071, 0.6851], ["O", 0.331, 0.5002, 0.6969], ["O", 0.515, 0.7994, 0.5511], ["O", 0.8671, 0.2786, 0.5838], ["Zr", 0.0857, 0.4026, 0.7182], ["Zr", 0.1742, 0.6251, 0.5421], ["O", 0.0592, 0.3036, 0.5383], ["O", 0.6129, 0.6263, 0.8695], ["O", 0.8872, 0.8642, 0.9751], ["O", 0.8528, 0.3499, 0.8801], ["O", 0.8037, 0.5309, 0.8145], ["O", 0.3734, 0.886, 0.4615], ["O", 0.1602, 0.6512, 0.8781], ["O", 0.3463, 0.5386, 0.5348], ["O", 0.3705, 0.7117, 0.9207], ["O", 0.7398, 0.0504, 0.8694], ["O", 0.6463, 0.3234, 0.6223], ["O", 0.8234, 0.0714, 0.7908], ["Si", 0.4028, 0.4032, 0.5252], ["O", 0.4928, 0.1396, 0.6902], ["Zr", 0.1411, 0.0653, 0.9134], ["Zr", 0.5059, 0.6208, 0.5681], ["Zr", 0.2084, 0.7921, 0.923], ["O", 0.7277, 0.3108, 0.5131], ["O", 0.1297, 0.4432, 0.8586], ["O", 0.771, 0.0695, 0.5276], ["Zr", 0.891, 0.2089, 0.5257], ["Zr", 0.2688, 0.6135, 0.6549], ["O", 0.2298, 0.2415, 0.7078], ["Zr", 0.361, 0.1373, 0.7333], ["O", 0.5322, 0.4291, 0.5481], ["O", 0.6113, 0.6431, 0.9689], ["O", 0.2468, 0.9676, 0.8709]]}, "structure_after_r2scan": {"lattice_angstrom": [[11.115, 0.0, 0.0], [0.0, 11.115, 0.0], [0.0, 0.0, 30.896]], "sites_fractional": [["Ga", 0.0511, 0.057, 0.4557], ["Ga", 0.2788, 0.2696, 0.4413], ["Ga", 0.0015, 0.4679, 0.4528], ["Ga", 0.2535, 0.7731, 0.44], ["Ga", 0.4941, 0.9809, 0.4511], ["Ga", 0.7547, 0.3035, 0.4519], ["Ga", 0.4984, 0.5062, 0.4433], ["Ga", 0.717, 0.692, 0.4609], ["P", 0.1335, 0.377, 0.4025], ["As", 0.3965, 0.1259, 0.4033], ["P", 0.1153, 0.8946, 0.4061], ["As", 0.3674, 0.628, 0.4007], ["P", 0.626, 0.3861, 0.4015], ["As", 0.8704, 0.1316, 0.4127], ["P", 0.6353, 0.8623, 0.4125], ["As", 0.8767, 0.6158, 0.4112], ["Ga", 0.0018, 0.2473, 0.3617], ["Ga", 0.2494, 0.0053, 0.3602], ["Ga", 0.9982, 0.7506, 0.3629], ["Ga", 0.2439, 0.5013, 0.357], ["Ga", 0.5126, 0.2528, 0.3577], ["Ga", 0.7499, 0.9966, 0.3647], ["Ga", 0.5096, 0.7544, 0.3612], ["Ga", 0.7542, 0.5081, 0.3589], ["P", 0.125, 0.125, 0.3148], ["As", 0.375, 0.375, 0.3148], ["P", 0.125, 0.625, 0.3148], ["As", 0.375, 0.875, 0.3148], ["P", 0.625, 0.125, 0.3148], ["As", 0.875, 0.375, 0.3148], ["P", 0.625, 0.625, 0.3148], ["As", 0.875, 0.875, 0.3148], ["Ga", 0.0044, 0.0, 0.2698], ["Ga", 0.2456, 0.25, 0.2698], ["Ga", 0.0044, 0.5, 0.2698], ["Ga", 0.2456, 0.75, 0.2698], ["Ga", 0.5044, 0.0, 0.2698], ["Ga", 0.7456, 0.25, 0.2698], ["Ga", 0.5044, 0.5, 0.2698], ["Ga", 0.7456, 0.75, 0.2698], ["P", 0.125, 0.375, 0.2248], ["As", 0.375, 0.125, 0.2248], ["P", 0.125, 0.875, 0.2248], ["As", 0.375, 0.625, 0.2248], ["P", 0.625, 0.375, 0.2248], ["As", 0.875, 0.125, 0.2248], ["P", 0.625, 0.875, 0.2248], ["As", 0.875, 0.625, 0.2248], ["Ga", 0.0044, 0.25, 0.1799], ["Ga", 0.2456, 0.0, 0.1799], ["Ga", 0.0044, 0.75, 0.1799], ["Ga", 0.2456, 0.5, 0.1799], ["Ga", 0.5044, 0.25, 0.1799], ["Ga", 0.7456, 0.0, 0.1799], ["Ga", 0.5044, 0.75, 0.1799], ["Ga", 0.7456, 0.5, 0.1799], ["P", 0.125, 0.125, 0.1349], ["As", 0.375, 0.375, 0.1349], ["P", 0.125, 0.625, 0.1349], ["As", 0.375, 0.875, 0.1349], ["P", 0.625, 0.125, 0.1349], ["As", 0.875, 0.375, 0.1349], ["P", 0.625, 0.625, 0.1349], ["As", 0.875, 0.875, 0.1349], ["Ga", 0.9995, 0.0051, 0.0928], ["Ga", 0.2453, 0.2502, 0.0905], ["Ga", 0.0036, 0.4999, 0.0875], ["Ga", 0.2473, 0.7452, 0.0882], ["Ga", 0.5055, 0.9993, 0.0908], ["Ga", 0.742, 0.2536, 0.0886], ["Ga", 0.4982, 0.507, 0.0859], ["Ga", 0.7496, 0.7421, 0.0892], ["P", 0.1324, 0.3759, 0.0432], ["As", 0.3703, 0.1188, 0.0465], ["P", 0.1138, 0.8746, 0.051], ["As", 0.3722, 0.6338, 0.0347], ["P", 0.6219, 0.3783, 0.0408], ["As", 0.8738, 0.1245, 0.0458], ["P", 0.6266, 0.873, 0.0469], ["As", 0.8674, 0.6141, 0.0396], ["Ga", 0.0161, 0.2385, 0.0033], ["Ga", 0.2176, 0.0074, 0.0073], ["Ga", 0.9944, 0.7594, 0.0032], ["Ga", 0.2683, 0.4713, 0.992], ["Ga", 0.4851, 0.2559, 0.0027], ["Ga", 0.7742, 0.9668, 0.0055], ["Ga", 0.5246, 0.7627, 0.9929], ["Ga", 0.7051, 0.5267, 0.991], ["O", 0.2076, 0.205, 0.8929], ["Zr", 0.9594, 0.7155, 0.7004], ["Zr", 0.1098, 0.135, 0.663], ["O", 0.2623, 0.7595, 0.5769], ["Zr", 0.6698, 0.7523, 0.7311], ["Zr", 0.3798, 0.2793, 0.9085], ["O", 0.8012, 0.7014, 0.5111], ["O", 0.998, 0.1296, 0.7147], ["O", 0.8276, 0.651, 0.7384], ["Si", 0.876, 0.3967, 0.9266], ["Zr", 0.8634, 0.9152, 0.9104], ["O", 0.6146, 0.0288, 0.6122], ["O", 0.4412, 0.1254, 0.8732], ["O", 0.2271, 0.7434, 0.4979], ["O", 0.5238, 0.6462, 0.7416], ["O", 0.8257, 0.8812, 0.7113], ["O", 0.8441, 0.778, 0.8698], ["O", 0.8797, 0.7397, 0.6421], ["O", 0.3264, 0.9414, 0.766], ["Zr", 0.4915, 0.7421, 0.886], ["Zr", 0.3959, 0.7654, 0.7648], ["O", 0.0286, 0.6547, 0.7944], ["Zr", 0.7092, 0.3922, 0.5727], ["Zr", 0.3496, 0.8649, 0.5285], ["O", 0.535, 0.9164, 0.8606], ["O", 0.1535, 0.4017, 0.7785], ["O", 0.9713, 0.5072, 0.9193], ["O", 0.0396, 0.8827, 0.9133], ["O", 0.152, 0.2106, 0.6047], ["O", 0.419, 0.2892, 0.7577], ["Zr", 0.8567, 0.6784, 0.8141], ["O", 0.7804, 0.0662, 0.664], ["O", 0.9064, 0.3872, 0.7417], ["O", 0.0706, 0.5646, 0.6954], ["Zr", 0.8497, 0.1726, 0.8458], ["O", 0.0759, 0.8373, 0.7257], ["Zr", 0.7306, 0.3749, 0.7583], ["O", 0.0753, 0.5327, 0.4994], ["O", 0.4092, 0.6023, 0.6235], ["O", 0.6264, 0.8032, 0.6713], ["Zr", 0.6369, 0.9658, 0.5537], ["O", 0.3972, 0.3844, 0.4712], ["O", 0.0354, 0.9933, 0.6279], ["O", 0.6697, 0.5781, 0.5823], ["Si", 0.1093, 0.5099, 0.9028], ["O", 0.9456, 0.0808, 0.8954], ["O", 0.8839, 0.4947, 0.5819], ["Zr", 0.4487, 0.4691, 0.7435], ["O", 0.285, 0.1419, 0.8023], ["O", 0.4945, 0.0015, 0.512], ["O", 0.0244, 0.3181, 0.6597], ["O", 0.149, 0.5183, 0.6031], ["O", 0.909, 0.3396, 0.4707], ["O", 0.1146, 0.6987, 0.9688], ["O", 0.5013, 0.1655, 0.9517], ["Zr", 0.6543, 0.9624, 0.8096], ["Zr", 0.6281, 0.1717, 0.6617], ["O", 0.3434, 0.3452, 0.8472], ["O", 0.5217, 0.0834, 0.7946], ["Zr", 0.844, 0.0677, 0.7262], ["O", 0.0164, 0.0671, 0.5149], ["O", 0.3821, 0.7852, 0.8306], ["O", 0.2462, 0.9409, 0.9539], ["Si", 0.1924, 0.8536, 0.6951], ["O", 0.7029, 0.2705, 0.8161], ["Zr", 0.7559, 0.8909, 0.6453], ["O", 0.5448, 0.3329, 0.8833], ["O", 0.0093, 0.199, 0.8209], ["O", 0.0206, 0.736, 0.5637], ["Zr", 0.1133, 0.8689, 0.5926], ["O", 0.61, 0.4331, 0.717], ["O", 0.2288, 0.9853, 0.5559], ["O", 0.5854, 0.6024, 0.4791], ["O", 0.1137, 0.1193, 0.9783], ["Zr", 0.4932, 0.2574, 0.818], ["O", 0.2991, 0.7554, 0.7058], ["Zr", 0.1784, 0.1654, 0.5416], ["O", 0.3207, 0.2787, 0.5389], ["Zr", 0.3619, 0.9847, 0.8307], ["Zr", 0.5727, 0.0281, 0.9163], ["O", 0.559, 0.4324, 0.8014], ["Zr", 0.6688, 0.4478, 0.8615], ["Zr", 0.1735, 0.2682, 0.8274], ["O", 0.2074, 0.4619, 0.9364], ["O", 0.7491, 0.8401, 0.5815], ["Zr", 0.1674, 0.5618, 0.8126], ["O", 0.7405, 0.8034, 0.7936], ["O", 0.7473, 0.4594, 0.9379], ["O", 0.721, 0.2117, 0.7226], ["O", 0.9276, 0.3021, 0.96], ["O", 0.7267, 0.0113, 0.9505], ["O", 0.3206, 0.593, 0.7811], ["O", 0.3813, 0.3567, 0.9719], ["Zr", 0.8383, 0.6764, 0.5715], ["O", 0.5229, 0.863, 0.9415], ["O", 0.186, 0.1582, 0.4714], ["Zr", 0.0216, 0.3727, 0.5973], ["O", 0.5534, 0.87, 0.7607], ["O", 0.1452, 0.7788, 0.6508], ["O", 0.2319, 0.9925, 0.6859], ["O", 0.3122, 0.4857, 0.6974], ["O", 0.5034, 0.7886, 0.5515], ["O", 0.8573, 0.2678, 0.5834], ["Zr", 0.0675, 0.391, 0.7183], ["Zr", 0.1649, 0.6178, 0.5426], ["O", 0.05, 0.2956, 0.5384], ["O", 0.5991, 0.6102, 0.8705], ["O", 0.8793, 0.8593, 0.9765], ["O", 0.8356, 0.3352, 0.8807], ["O", 0.7865, 0.515, 0.8147], ["O", 0.3652, 0.8811, 0.4616], ["O", 0.144, 0.6372, 0.8781], ["O", 0.3373, 0.5301, 0.5359], ["O", 0.3554, 0.695, 0.92], ["O", 0.7237, 0.0358, 0.8699], ["O", 0.6363, 0.3104, 0.622], ["O", 0.8055, 0.0556, 0.7915], ["Si", 0.3941, 0.3958, 0.525], ["O", 0.4771, 0.1262, 0.6907], ["Zr", 0.1243, 0.0531, 0.9142], ["Zr", 0.4955, 0.6118, 0.5693], ["Zr", 0.1958, 0.7815, 0.9221], ["O", 0.7201, 0.3029, 0.5124], ["O", 0.1136, 0.4283, 0.8588], ["O", 0.7628, 0.0611, 0.5278], ["Zr", 0.8823, 0.2007, 0.5249], ["Zr", 0.2545, 0.6013, 0.6554], ["O", 0.2143, 0.2253, 0.7087], ["Zr", 0.345, 0.1202, 0.7338], ["O", 0.5237, 0.4204, 0.5479], ["O", 0.611, 0.6432, 0.9695], ["O", 0.2307, 0.9514, 0.872]]}, "definitions": "The barrier for holes is the channel's valence edge less the insulator's, and that for electrons is the insulator's conduction edge less the channel's. By our own rule, the glass's valence edge passes over one filled level for every 20 anions, which in oxides usually puts it 0.2 to 0.7 eV under the highest, and with nitrogen can put it further. Its conduction edge passes over up to as many empty levels that are spread over fewer than ten atoms.", "run_times": ["r²SCAN and HSE06 on the channel's crystal in our DFT code (8 atoms): 49 s on 16 vCPUs (AMD EPYC).", "melt, quench and vibrations of the glass with PET-MAD, 6 runs (99 atoms): 1,009 to 1,249 s each on 4 vCPUs (Intel Xeon).", "r²SCAN relaxation of the glass in our DFT code, 6 runs (99 atoms): 98 to 351 s each on 16 vCPUs (AMD EPYC, Intel Xeon).", "levels of the glass in our DFT code, once with HSE06 and twice with dielectric-dependent PBE0, 6 runs (99 atoms): 183 to 368 s each on 16 vCPUs (AMD EPYC).", "melt and quench of the insulator on the channel with PET-MAD, 10 runs (220 atoms): 783 to 2,062 s each on 16 vCPUs (AMD EPYC, Intel Xeon).", "r²SCAN relaxation of the stack in our DFT code, 10 runs (220 atoms): 161 to 301 s each on 16 vCPUs (AMD EPYC)."]}